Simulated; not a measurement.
{"formula": "LiPbVCl6", "space_group": "P312", "property": "electric field gradients and quadrupole couplings", "method": {"name": "r²SCAN+U (U = 1 eV on V)", "program": "dft", "known_error": "In our tests on 74 crystals, none a known magnet or with a U, 83 quadrupole couplings lay typically 10% from the measured ones, but small ones can be far off, and in four salts with nearly degenerate d orbitals Fe's Mössbauer splittings were mostly 1.6 to 3 times too large."}, "notes": ["The gradients are for atoms at rest. Vzz is the tensor's principal value of largest size. A coupling is the size of eQVzz/h, for the isotope's tabulated quadrupole moment Q (Stone, IAEA, INDC(NDS)-0833, 2021).", "Spin–orbit coupling is left out, which can move the gradients at and beside Pb. In our tests it moved some heavy elements' by next to nothing, and Bi's in Bi₂Se₃ by over half.", "We haven't compared a gradient at Pb with measurement, so the known error doesn't cover it.", "The gradients are those of the magnetic state, whose order, uneven filling of the orbitals or slight distortion can give a site a gradient or an asymmetry that the structure's symmetry forbids. Where it makes a site's atoms differ, the largest is given. An NQR line leaves out the hyperfine field of that order, which would split it.", "The remaining notes are on the crystal's structure and ground state.", "In our tests on five chlorides and bromides, the gap in r²SCAN with a U was up to 1.5 eV too narrow.", "r²SCAN+U can choose the wrong magnetic order, or give one to a crystal that really has none."], "caution": "The crystal's structure or ground state is in some doubt; see the notes after the results.", "values": {"sites": {"Li": {"Vzz_1e21_V_per_m2": 0.007, "asymmetry": 0.0, "isotope": "7Li", "quadrupole_coupling_size_MHz": 0.0068, "highest_NQR_line_MHz": 0.0034}, "Pb": {"Vzz_1e21_V_per_m2": -4.38, "asymmetry": 0.0}, "V": {"Vzz_1e21_V_per_m2": 7.42, "asymmetry": 0.0, "isotope": "51V", "quadrupole_coupling_size_MHz": 9.32, "highest_NQR_line_MHz": 2.0}, "Cl": {"Vzz_1e21_V_per_m2": 9.97, "asymmetry": 0.56, "Vzz_axis": "at 13° to its shortest bond (to V)", "isotope": "35Cl", "quadrupole_coupling_size_MHz": 19.7, "highest_NQR_line_MHz": 10.4}}}, "structure": {"cell": {"a": 6.449, "c": 6.14}, "sites": [["Li", "1a", 0, 0, 0], ["Pb", "1d", "1/3", "2/3", 0.5], ["V", "1e", "2/3", "1/3", 0], ["Cl", "6l", 0.3501, 0.0394, 0.7773]], "relaxed_in": "r²SCAN+U (U = 1 eV on V)", "starting_structure": "a calculated one from the Alexandria database"}, "ground_state": {"method": "r²SCAN+U", "program": "dft", "energy_above_hull_meV_per_atom": 25, "magnetic_order": "antiferromagnetic"}, "notes_on_the_results": {"notes": ["By Löwdin's projections, Cl's p orbital along the axis of Vzz holds 1.72 electrons, and the two across it 1.90 each on average. These counts move charge from anions to cations, so they compare only between sites with like neighbours, and to about 0.03 electron. In our tests an imbalance of under 0.2 electron followed the gradient poorly.", "The remaining notes are on the crystal's structure and ground state.", "The electrons with a U may settle in several states, and this is the lowest that a search found in this cell."]}, "run_times": {"this_property": ["r²SCAN+U single point with electric field gradients (18 atoms, 108 k-points, spin-polarised): 26 s on 16 vCPUs (Intel Xeon).", "r²SCAN+U single point (18 atoms, 108 k-points, spin-polarised): 28 s on 16 vCPUs (Intel Xeon).", "Together these used 14 vCPU-minutes."]}}